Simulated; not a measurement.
{"formula": "CaNi4Ir", "space_group": "Cmmm", "property": "Bader charges", "method": {"name": "r²SCAN, with Bader's analysis of the density", "program": "our DFT code", "known_error": "In our tests on over 100 crystals, our DFT code's and VASP's mean charges of an element differed by 0.01 e in the median, and by about 0.3 e at most, in perchlorates, where our DFT code's match a calculation with all the electrons."}, "notes": ["A Bader charge is not an oxidation state: in a salt it's usually smaller, and in an alloy it also counts how the atoms share the space.", "Our own script averages the atoms' charges, and gives any maximum of the density on a bond between two like atoms of a non-metal or metalloid to those atoms.", "Electrons between the atoms, as in an electride, count as an atom's unless the density has a maximum there.", "The values leave out spin–orbit coupling.", "The remaining notes are on the crystal's structure and ground state.", "r²SCAN can give a metal moments that are too large, or that the real one lacks, and can choose the wrong order."], "structure": {"cell": {"a": 4.909, "b": 8.745, "c": 3.953}, "sites": [["Ca", "2a", 0, 0, 0], ["Ni", "4f", 0.25, 0.25, 0.5], ["Ni", "4i", 0, 0.3291, 0], ["Ir", "2c", 0.5, 0, 0.5]], "relaxed_in": "r²SCAN", "starting_structure": "a calculated one, made by putting other elements into a structure from the Materials Project or the Crystallography Open Database and relaxing it with the learned potential PET-OMat"}, "values": {"mean_charges_e": {"Ca": 1.39, "Ni": -0.13, "Ir": -0.87}, "mean_basin_volumes_Å3": {"Ca": 12.2, "Ni": 12.9, "Ir": 20.9}}, "ground_state": {"method": "r²SCAN", "program": "our DFT code", "energy_above_hull_meV_per_atom": 76, "magnetic_order": "ferromagnetic"}, "run_times": {"this_property": ["Our DFT code, r²SCAN single point with Bader charges (6 atoms, 1,100 k-points, spin-polarised): 2.0 min on 4 vCPUs (AMD EPYC)."]}}